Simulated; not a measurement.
{"formula": "NaCuGaF6", "space_group": "C2/c", "property": "Bader charges", "method": {"name": "r²SCAN+U (U = 3 eV on Cu), with Bader's analysis of the density", "program": "our DFT code", "known_error": "In our tests on over 100 crystals, our DFT code's and VASP's mean charges of an element differed by 0.01 e in the median, and by about 0.3 e at most, in perchlorates, where our DFT code's match a calculation with all the electrons."}, "notes": ["A Bader charge is not an oxidation state: in a salt it's usually smaller, and in an alloy it also counts how the atoms share the space.", "Our own script averages the atoms' charges, and gives any maximum of the density on a bond between two like atoms of a non-metal or metalloid to those atoms.", "The remaining notes are on the crystal's structure and ground state.", "In our tests on five chlorides and bromides, the gap in r²SCAN with a U was up to 1.5 eV too narrow. We have tested no fluoride, whose gap may be several eV too narrow.", "r²SCAN+U can choose the wrong magnetic order, or give one to a crystal that really has none.", "With a U, an order of the d orbitals can distort a crystal far more than it really does."], "caution": "The crystal's structure or ground state is in some doubt; see the notes after the results.", "values": {"mean_charges_e": {"Na": 0.92, "Cu": 1.45, "Ga": 2.19, "F": -0.76}, "mean_basin_volumes_Å3": {"Na": 8.4, "Cu": 8.9, "Ga": 6.5, "F": 14.7}}, "structure": {"cell": {"a": 5.086, "b": 9.133, "c": 9.652, "beta": 91.06}, "sites": [["Na", "4a", 0, 0, 0], ["Cu", "4e", 0, 0.3322, 0.25], ["Ga", "4e", 0, 0.6634, 0.25], ["F", "8f", 0.1435, 0.4864, 0.6415], ["F", "8f", 0.1781, 0.1841, 0.6469], ["F", "8f", 0.1984, 0.1766, 0.1357]], "relaxed_in": "r²SCAN+U (U = 3 eV on Cu)", "starting_structure": "a calculated one from the Alexandria database"}, "ground_state": {"method": "r²SCAN+U", "program": "our DFT code", "energy_above_hull_meV_per_atom": 10, "magnetic_order": "ferromagnetic", "kind_of_order_is_decided_in_this_method": false}, "notes_on_the_results": {"notes": ["The remaining notes are on the crystal's structure and ground state.", "The crystal's relaxation began in space group P-31c with 18 atoms in the primitive cell, and didn't keep that symmetry.", "The magnetic order is undecided, since the lowest states are too close to rank with confidence."]}, "run_times": {"this_property": ["Our DFT code, r²SCAN+U single point with Bader charges (18 atoms, 160 k-points, spin-polarised): 47 s on 16 vCPUs (Intel Xeon)."]}}